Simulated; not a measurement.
{"formula": "Na2CePuBr8", "space_group": "P2/m", "property": "relaxed structure and formation energy", "method": {"name": "r²SCAN+U (U = 1 eV on Ce and 1 eV on Pu)", "program": "dft", "known_error": "On 18 oxides and halides of Np and Pu in our tests, each left out of the fit of its elements' energies, it missed measured formation enthalpies by 0.04 eV per atom on average, but, partly against estimated enthalpies, it put some halides 0.05 to 0.27 too low."}, "notes": ["A learned potential took the relaxation's first steps, and DFT finished it. No distortion of lower symmetry was looked for, except any that an order of spins or orbitals brings, so the crystal may be unstable against one.", "The values with spin–orbit coupling rest on a further run, with no atom moved and the spins started along c. All the others leave it out.", "The hull is built from a list of measured and predicted phases of these elements, in the same method. Most of those were relaxed by a learned potential and then loosely by DFT, which in a few left the potential's cell as it was.", "The energies of the metals with a U, and of O₂, F₂ and Cl₂, each have a shift that is fitted to measured formation enthalpies.", "The density takes Pu's mass number as 244.", "A label such as Br1 counts that element's sites, in the structure's order.", "The formation energy is relative to bcc Na, Ce's fitted energy, Pu's fitted energy and solid Br₂.", "Our list of phases has no other structure of this formula, so none was compared.", "The moments on plutonium are the spins alone, without the orbital moment, which opposes the spin and is usually as large or larger. The real moments on plutonium, and their order, may be quite different, or they may vanish. With five 5f electrons plutonium's real moment is about 1 μB at most, and with six it is zero, so a larger spin here doesn't mean a larger real moment.", "Plutonium has no stable isotope, so this crystal is radioactive.", "The electrons with a U may settle in several states, and this is the lowest that a search found in this cell. The moment on Ce is the spin alone, without the orbital moment, which opposes the spin and is usually larger.", "The formation energy isn't corrected for spin–orbit coupling.", "In our tests on UO₂, CeO₂ and CeF₃, the gap in r²SCAN+U was about 1 to 3 eV too narrow (against the measured gaps in Chen and Kaltsoyannis, J. Phys. Chem. C 126, 11426, 2022; Lukens et al., Chemical Science, 2023; and Itoh et al., Journal of Luminescence, 2009).", "r²SCAN+U can choose the wrong magnetic order, or give one to a crystal that really has none."], "caution": "Some of these results are doubtful; see the notes after them.", "structure": {"cell": {"a": 6.69, "b": 8.901, "c": 7.002, "beta": 92.75}, "sites": [["Na", "2i", 0, 0.2512, 0], ["Ce", "1g", 0.5, 0, 0.5], ["Pu", "1h", 0.5, 0.5, 0.5], ["Br", "2m", 0.2342, 0, 0.1667], ["Br", "2n", 0.2365, 0.5, 0.1709], ["Br", "4o", 0.2708, 0.2526, 0.6574]], "relaxed_in": "r²SCAN+U (U = 1 eV on Ce and 1 eV on Pu)", "before_relaxation": {"source": "a calculated one from the Alexandria database", "space_group": "P2/m", "cell": {"a": 6.844, "b": 8.87, "c": 7.12, "beta": 93.93}, "sites": [["Na", "2i", 0, 0.2523, 0], ["Ce", "1g", 0.5, 0, 0.5], ["Pu", "1h", 0.5, 0.5, 0.5], ["Br", "2m", 0.2333, 0, 0.174], ["Br", "2n", 0.2326, 0.5, 0.1755], ["Br", "4o", 0.281, 0.2492, 0.6571]]}}, "values": {"formation_energy_eV_per_atom": -1.983, "energy_above_hull_meV_per_atom": 29, "band_gap_eV": 1.59, "gap_is_direct": true, "least_direct_gap_eV": 1.59, "density_g_per_cm3": 4.26, "volume_Å3_per_atom": 34.7, "magnetic_order": "ferromagnetic", "kind_of_order_is_decided_in_this_method": false, "net_moment_μB_per_formula_unit": 6.0, "band_gap_with_spin_orbit_eV": 1.76, "dimensions_of_bonding": 3, "is_polar": false, "nearest_neighbours_Å": {"Pu–Br": 2.83, "Ce–Br": 2.87, "Na–Br": 2.94}, "neighbours": {"Na": "6 Br (4 at 2.94 and 2 at 3.07 Å) [NaBr₆ octahedron, angles 81 to 98°]", "Ce": "6 Br (2 at 2.87 and 4 at 2.96 Å) [CeBr₆ octahedron, angles 81 to 99°]", "Pu": "6 Br (2 at 2.83 and 4 at 2.93 Å) [PuBr₆ octahedron, angles 82 to 98°]", "Br1": "1 Ce at 2.87 Å and 2 Na at 2.94 Å", "Br2": "1 Pu at 2.83 Å and 2 Na at 2.94 Å", "Br3": "1 Pu at 2.93 Å, 1 Ce at 2.96 Å and 1 Na at 3.07 Å"}, "lowest_mixture_of_other_formulas": [{"formula": "CeBr3", "space_group": "P6_3/m", "share_of_atoms": 0.333, "formation_energy_eV_per_atom": -2.246, "structure_is_from": "the Materials Project"}, {"formula": "NaBr", "space_group": "Fm-3m", "share_of_atoms": 0.333, "formation_energy_eV_per_atom": -1.807, "structure_is_from": "the Materials Project"}, {"formula": "PuBr3", "space_group": "C2/m", "share_of_atoms": 0.333, "formation_energy_eV_per_atom": -1.983, "structure_is_from": "the Materials Project"}], "energy_above_that_mixture_meV_per_atom": 29}, "notes_on_the_results": {"notes": ["Through its 6 Br, Na shares edges with 2 Na, and corners with 4 Ce and 4 Pu. Through its 6 Br, Ce shares edges with 2 Pu, and corners with 8 Na. Through its 6 Br, Pu shares edges with 2 Ce, and corners with 8 Na.", "The magnetic order is undecided, since the lowest states are too close to rank with confidence.", "The magnetic order is in doubt, since the runs that ranked the orders may have filled the orbitals differently.", "Occupations of the f shells' natural orbitals, out of 1 for each spin, with U = 1 eV on Ce and 1 eV on Pu: Ce, majority 1.00, 0.04, 0.03 × 2, 0.01 × 3 and minority 0.03, 0.02 × 2, 0.01 × 3, 0.00; Pu, majority 1.00 × 2, 0.99 × 3, 0.09, 0.06 and minority 0.05, 0.04, 0.03, 0.01 × 3, 0.00. These 5f orbitals are found without spin–orbit coupling, which would mix them, so the real states are combinations of them.", "The band gap is direct, at the zone-boundary point k = (0.5, 0, 0). Both edges of the gap belong to the majority spin. The valence bands are as high at the zone-boundary point k = (0, 0, 0.5), to within 0.01 eV. Here k is in the reciprocal axes of the conventional cell."]}, "run_times": {"relaxation_and_ground_state": ["The learned potential PET-OMat, first guess at the structure, which DFT may not use (12 atoms): 9 s on 4 vCPUs (AMD EPYC).", "r²SCAN+U single point, 8 runs (12 atoms, spin-polarised): from 45 s (16 k-points, light settings) to 2.7 min (24 k-points) on 4 vCPUs (Intel Xeon), summing to 14 min.", "r²SCAN+U single point, 13 runs (spin-polarised): from 34 s (24 atoms, 12 k-points, light settings) to 11 min (24 atoms, 54 k-points) on 16 vCPUs, summing to 32 min.", "r²SCAN+U search for the lowest filling of the orbitals, 2 runs (12 atoms, 8 k-points, spin-polarised, light settings): 64 s to 4.4 min each on 4 vCPUs (Intel Xeon).", "r²SCAN+U relaxation (12 atoms, 24 k-points, spin-polarised, 13 steps): 4.4 min on 16 vCPUs (Intel Xeon).", "r²SCAN+U relaxation (24 atoms, 54 k-points, spin-polarised, 4 steps): 16 min on 32 vCPUs (Intel Xeon).", "r²SCAN+U single point with band energies, 3 runs (12 atoms, spin-polarised): from 77 s (16 k-points, bands at 17 k-points) to 4.3 min (96 k-points, bands at 22 k-points) on 16 vCPUs (Intel Xeon), summing to 8.8 min.", "r²SCAN+U+SOC single point with band energies, 2 runs (12 atoms, 16 k-points): 3.5 min (with a search for the band edges over many further k-points) and 3.7 min (bands at 17 k-points) on 16 vCPUs.", "Together these used 24 vCPU-hours."]}}